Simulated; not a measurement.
{"material": "amorphous SiO₂/largely crystalline HfO₂ with an oxide layer of 50% Ge and 50% Pm", "family": "dipole layers between amorphous silica and largely crystalline hafnia", "design": {"dopant": "Pm", "codopant": "Ge", "share": 50}, "added_cations_1e14_per_cm2": {"Ge": 3.63, "Pm": 3.63}, "method": "Learned potentials made this structure. NEP89 quenched the two films, and PET-MAD relaxed them, and then, with every mass set to 25 u, melted the middle of the stack at 5000 K, held it at 3200 K for 4.5 ps, cooled it to 1400 K in 9 ps and then to 100 K, and relaxed it. r²SCAN in our DFT code at 500 eV (PAW, Γ point, dipole correction) then relaxed it for up to 12 steps, towards 0.12 eV/Å. Atoms tagged 0 stayed where the potentials put them, and those tagged 2 moved as one body. The undoped stacks' and crystalline oxides' values were calculated beforehand in our DFT code, with the same PAW files. A threshold shift is the vacuum step of a blank, which is the same stack with a layer of HfO₂, less this stack's. The learned potential is poor for open 4f shells, so it melted La in place of Pm, and only the DFT relaxation tells the two apart. There Pm is trivalent, with its 4f electrons held in the core, so their levels are left out of the gap.", "check_against_measurements": "This method missed its check: for six elements, differences between mean shifts were 0.32 V off, where 0.25 was allowed and predicting no change gives 0.44. That supports a large change's direction, and not its size. The other quantities are unchecked. No measured shift was compared for Ge. No measured shift was compared for Pm.", "limits": "There is no silicon channel, gate metal or fixed charge, and the layer was put at the interface by hand. The potentials have no explicit long-range electrostatics. PET-MAD's energies favour large dipoles more than r²SCAN's do, so it probably exaggerates differences between layers. The slab's free faces can set its gap. The melt's height is fixed by an assumed volume for each oxide, which the added thickness mostly repeats.", "note": "This is one small glass. Its step scatters from glass to glass by 0.6 to 1.2 V, depending on the layer, so only the mean of many is a prediction. A state's shares are as our DFT code divides it among the atoms, and another division would give other shares.", "caution": "Some of these results are doubtful; see the notes after them.", "zero_of_the_shifts": "The blank only adds HfO₂ to HfO₂, which should shift nothing, yet its vacuum step lies 0.26 ± 0.05 V from that of the stack with no layer, for an unknown cause. So the zero of these shifts is unsure by about that much, and those from the blank were mostly more negative than the measured ones. This layer's mean shift is negative from the blank and positive from the stack with no layer, so the calculation doesn't show which way it moves a threshold.", "threshold_shift_of_all_cells_V": {"mean": -0.233, "standard_error": 0.072, "cells": 126, "mean_from_the_stack_with_no_layer": 0.036}, "r2SCAN": {"vacuum_step_hafnia_less_silica_eV": -0.265, "slab_gap_eV": 3.67, "highest_filled_state_shares": {"O": 0.96, "Si": 0.0, "Hf": 0.04, "Ge": 0.0, "Pm": 0.0}, "lowest_empty_state_shares": {"O": 0.54, "Si": 0.02, "Hf": 0.2, "Ge": 0.2, "Pm": 0.04}, "threshold_shift_V": -1.323, "largest_force_left_eV_per_angstrom": 0.78, "dopants": {"Ge": {"effective_coordination_number": 4.41, "oxygen_bond_angstrom": 1.805, "share_of_its_oxygens_on_Si": 0.25, "share_of_its_oxygens_on_Hf": 0.69}, "Pm": {"effective_coordination_number": 5.5, "oxygen_bond_angstrom": 2.344, "share_of_its_oxygens_on_Si": 0.59, "share_of_its_oxygens_on_Hf": 0.64}}, "Si_O_Si_bridges": 40, "oxygens_on_one_Si": 16, "O_O_bonds": 0}, "structure_from_the_learned_potentials": {"cell_angstrom": [10.5, 10.5, 29.0], "elements": "O Si O O Si O O O O O O O Si Si O O Si Si O O Si O O O O O O Si Si O Si Si O Si Si Si O Si O O O Si Si O O O O O Si Si O O Si Si O O O O O O Si O O O O Si O O O O Si O O O O Hf O O Hf O O O O O O O Hf O O O O O O Hf O O O O Hf O O O Hf Hf O O Hf Hf O O O O O O O O Hf O Hf O Hf Hf O Hf O Hf O Hf O Hf Hf O Hf O O Hf O Hf Hf O O Hf O Hf Ge O Ge O O O O O O Pm O O Pm Ge Pm O O O Ge O O Pm", "tags": "1110101000100111000001001001111110110001010111110001001000010100101100101222221122111122212121221122121111222111111212221222212121112121222112111111111111111111111111", "positions_angstrom": [[2.535, 5.134, 10.328], [5.084, 7.535, 14.779], [9.716, 7.631, 14.911], [10.174, 3.996, 5.346], [8.417, 1.4, 11.41], [6.128, 1.006, 5.824], [7.429, 2.475, 12.169], [4.032, 7.667, 8.447], [0.287, 7.834, 7.662], [8.171, 8.088, 8.011], [5.616, 1.449, 10.29], [9.475, 1.37, 5.737], [5.433, 10.312, 6.718], [3.588, 4.081, 9.653], [9.788, 8.665, 9.999], [0.392, 8.954, 12.456], [9.619, 8.668, 8.412], [2.504, 10.096, 6.98], [2.319, 4.42, 5.724], [2.261, 8.677, 6.178], [0.765, 8.012, 6.117], [6.892, 6.745, 10.103], [1.303, 0.606, 6.607], [10.314, 9.224, 5.506], [9.077, 4.512, 12.174], [5.412, 8.695, 6.4], [7.575, 3.194, 5.648], [2.025, 6.422, 11.136], [4.13, 1.223, 10.852], [5.066, 4.636, 10.038], [5.774, 5.785, 10.94], [0.45, 6.941, 15.746], [10.34, 4.11, 9.895], [4.936, 7.294, 7.143], [7.643, 3.994, 12.723], [10.247, 3.67, 11.449], [6.409, 2.52, 7.95], [6.594, 1.3, 9.011], [6.242, 6.45, 7.59], [3.33, 2.509, 10.132], [8.523, 5.543, 8.57], [10.047, 7.963, 11.438], [10.264, 0.127, 6.391], [8.006, 1.211, 9.811], [1.069, 3.875, 12.374], [4.886, 6.95, 11.536], [3.974, 1.373, 12.456], [4.603, 8.665, 13.697], [9.132, 2.937, 6.054], [0.816, 5.0, 5.978], [6.099, 10.469, 8.201], [2.522, 7.878, 10.568], [6.217, 2.586, 6.325], [9.75, 4.507, 8.444], [6.435, 6.875, 14.216], [9.269, 3.171, 7.658], [0.504, 5.069, 7.576], [4.152, 6.164, 6.266], [0.719, 6.55, 5.414], [3.966, 10.028, 10.541], [3.755, 4.588, 6.497], [2.77, 0.391, 14.947], [2.544, 9.824, 8.572], [3.454, 4.271, 8.061], [0.398, 6.604, 11.116], [7.463, 6.754, 8.583], [8.399, 0.012, 12.208], [9.899, 2.081, 11.454], [3.888, 0.28, 6.577], [4.923, 3.544, 5.998], [3.358, 8.806, 9.53], [9.679, 10.195, 7.854], [9.932, 2.269, 18.625], [2.806, 2.607, 21.634], [0.08, 2.599, 21.829], [4.21, 7.849, 22.124], [2.838, 0.85, 23.585], [8.09, 0.851, 23.586], [2.488, 0.524, 16.956], [5.551, 3.874, 17.263], [0.074, 6.096, 21.833], [8.084, 4.35, 23.6], [1.344, 6.908, 19.247], [3.396, 9.46, 17.901], [2.734, 3.756, 14.601], [1.019, 4.523, 19.155], [9.457, 4.346, 22.124], [2.834, 4.348, 23.595], [0.4, 0.844, 23.644], [3.975, 6.408, 15.073], [2.798, 6.093, 21.637], [7.706, 4.034, 14.348], [8.048, 6.093, 21.639], [4.021, 4.726, 16.18], [8.057, 2.609, 21.639], [0.081, 9.594, 21.825], [8.461, 9.254, 16.961], [6.572, 8.618, 19.67], [1.548, 2.598, 23.217], [8.087, 7.847, 23.59], [9.449, 7.697, 19.555], [5.646, 7.853, 23.654], [4.035, 1.92, 14.422], [9.288, 9.422, 13.829], [4.629, 0.892, 19.99], [4.179, 4.202, 19.947], [4.21, 4.35, 22.124], [6.799, 2.602, 23.221], [5.327, 9.598, 21.832], [5.859, 1.181, 14.932], [4.009, 1.854, 16.749], [6.603, 2.22, 19.098], [4.182, 6.306, 17.724], [7.826, 1.397, 16.6], [2.414, 1.776, 18.836], [0.396, 7.847, 23.649], [6.763, 2.981, 15.814], [5.65, 0.85, 23.647], [9.462, 7.845, 22.121], [5.643, 4.35, 23.653], [6.72, 10.174, 16.048], [4.216, 0.852, 22.12], [2.835, 7.846, 23.592], [6.794, 6.099, 23.224], [5.331, 2.602, 21.831], [4.459, 2.574, 18.725], [5.324, 6.101, 21.838], [6.55, 0.17, 19.778], [2.805, 9.597, 21.636], [3.027, 5.719, 19.284], [8.263, 3.317, 18.746], [8.14, 4.082, 16.972], [1.547, 9.594, 23.216], [5.939, 10.189, 17.921], [8.057, 9.597, 21.637], [9.695, 0.583, 17.161], [0.393, 4.345, 23.65], [9.467, 0.846, 22.119], [6.797, 9.598, 23.218], [8.537, 10.408, 19.111], [8.679, 7.797, 12.265], [1.543, 6.094, 23.221], [3.908, 7.648, 19.898], [5.059, 8.156, 18.222], [1.723, 4.838, 13.684], [6.543, 4.972, 12.1], [10.305, 6.066, 18.964], [1.672, 7.945, 15.75], [2.345, 6.266, 12.759], [10.202, 6.395, 17.15], [2.803, 4.097, 17.656], [5.389, 8.453, 16.117], [7.394, 9.325, 14.364], [1.789, 9.126, 19.573], [7.106, 7.203, 17.791], [10.007, 0.121, 15.173], [2.36, 8.873, 13.785], [8.118, 8.512, 18.629], [6.452, 8.56, 12.202], [0.94, 2.034, 16.704], [9.068, 4.927, 19.604], [5.123, 3.632, 14.786], [1.236, 2.986, 18.214], [0.788, 10.104, 17.797], [0.725, 5.516, 14.951], [7.95, 6.289, 15.846]]}, "structure_after_r2SCAN": {"cell_angstrom": [10.5, 10.5, 29.0], "elements": "O Si O O Si O O O O O O O Si Si O O Si Si O O Si O O O O O O Si Si O Si Si O Si Si Si O Si O O O Si Si O O O O O Si Si O O Si Si O O O O O O Si O O O O Si O O O O Si O O O O Hf O O Hf O O O O O O O Hf O O O O O O Hf O O O O Hf O O O Hf Hf O O Hf Hf O O O O O O O O Hf O Hf O Hf Hf O Hf O Hf O Hf O Hf Hf O Hf O O Hf O Hf Hf O O Hf O Hf Ge O Ge O O O O O O Pm O O Pm Ge Pm O O O Ge O O Pm", "tags": "1110101000100111000001001001111110110001010111110001001000010100101100101222221122111122212121221122121111222111111212221222212121112121222112111111111111111111111111", "positions_angstrom": [[2.561, 5.116, 10.293], [5.115, 7.631, 14.484], [9.446, 7.6, 14.921], [10.174, 3.996, 5.346], [8.463, 1.266, 11.329], [6.128, 1.006, 5.824], [7.51, 2.31, 12.162], [4.032, 7.667, 8.447], [0.287, 7.834, 7.662], [8.171, 8.088, 8.011], [5.635, 1.482, 10.284], [9.475, 1.37, 5.737], [5.433, 10.312, 6.718], [3.607, 4.057, 9.634], [9.815, 8.697, 9.993], [0.454, 8.812, 12.48], [9.619, 8.668, 8.412], [2.504, 10.096, 6.98], [2.319, 4.42, 5.724], [2.261, 8.677, 6.178], [0.765, 8.012, 6.117], [6.883, 6.774, 10.094], [1.303, 0.606, 6.607], [10.314, 9.224, 5.506], [9.185, 4.295, 12.306], [5.412, 8.695, 6.4], [7.575, 3.194, 5.648], [2.007, 6.412, 11.044], [4.126, 1.212, 10.756], [5.091, 4.585, 10.012], [5.825, 5.704, 10.926], [0.225, 6.849, 15.598], [10.281, 4.065, 9.886], [4.936, 7.294, 7.143], [7.68, 3.83, 12.714], [10.264, 3.51, 11.393], [6.409, 2.52, 7.95], [6.594, 1.3, 9.011], [6.242, 6.45, 7.59], [3.326, 2.471, 10.001], [8.523, 5.543, 8.57], [10.081, 7.912, 11.391], [10.264, 0.127, 6.391], [8.024, 1.176, 9.74], [1.149, 3.745, 12.19], [4.949, 6.823, 11.594], [3.888, 1.41, 12.32], [4.669, 8.748, 13.369], [9.132, 2.937, 6.054], [0.816, 5.0, 5.978], [6.099, 10.469, 8.201], [2.563, 7.872, 10.557], [6.217, 2.586, 6.325], [9.75, 4.507, 8.444], [6.463, 6.879, 14.099], [9.269, 3.171, 7.658], [0.504, 5.069, 7.576], [4.152, 6.164, 6.266], [0.719, 6.55, 5.414], [4.046, 10.019, 10.454], [3.755, 4.588, 6.497], [2.677, 0.336, 14.708], [2.544, 9.824, 8.572], [3.454, 4.271, 8.061], [0.391, 6.573, 10.921], [7.463, 6.754, 8.583], [8.422, -0.174, 12.016], [9.957, 1.921, 11.345], [3.888, 0.28, 6.577], [4.923, 3.544, 5.998], [3.375, 8.806, 9.514], [9.679, 10.195, 7.854], [9.946, 2.592, 18.151], [2.553, 2.852, 21.178], [-0.173, 2.843, 21.373], [3.957, 8.093, 21.668], [2.585, 1.095, 23.129], [7.837, 1.095, 23.13], [2.298, 0.704, 16.662], [5.261, 4.193, 17.006], [-0.179, 6.34, 21.377], [7.831, 4.594, 23.144], [1.099, 7.12, 18.839], [3.16, 9.586, 17.543], [2.606, 3.846, 14.419], [0.963, 4.695, 18.958], [9.204, 4.59, 21.668], [2.581, 4.592, 23.139], [0.146, 1.088, 23.188], [3.861, 6.644, 14.68], [2.544, 6.338, 21.181], [7.574, 3.923, 14.331], [7.794, 6.338, 21.183], [3.848, 4.944, 15.814], [7.804, 2.854, 21.183], [-0.172, 9.838, 21.369], [8.332, 9.565, 17.153], [6.401, 8.72, 19.242], [1.295, 2.843, 22.761], [7.834, 8.091, 23.134], [9.205, 7.702, 19.286], [5.392, 8.098, 23.198], [3.883, 1.996, 14.251], [9.284, 9.347, 13.767], [4.452, 1.072, 19.598], [3.952, 4.476, 19.538], [3.957, 4.594, 21.668], [6.546, 2.846, 22.765], [5.074, 9.843, 21.376], [5.664, 1.206, 14.756], [3.843, 2.033, 16.44], [6.237, 2.358, 18.482], [3.94, 6.544, 17.326], [7.746, 1.418, 16.2], [2.255, 2.029, 18.463], [0.142, 8.091, 23.193], [6.488, 2.989, 15.839], [5.397, 1.094, 23.191], [9.209, 8.089, 21.665], [5.39, 4.594, 23.197], [6.62, 10.266, 15.751], [3.963, 1.096, 21.664], [2.582, 8.091, 23.136], [6.541, 6.343, 22.768], [5.078, 2.847, 21.375], [4.226, 2.82, 18.402], [5.07, 6.346, 21.382], [6.33, 0.36, 19.346], [2.552, 9.842, 21.18], [2.79, 5.949, 18.89], [8.097, 3.144, 18.777], [7.868, 4.003, 16.978], [1.294, 9.838, 22.76], [5.718, 10.332, 17.554], [7.804, 9.841, 21.181], [9.589, 0.856, 16.923], [0.14, 4.59, 23.194], [9.214, 1.09, 21.663], [6.544, 9.843, 22.762], [8.294, 11.573, 19.122], [8.725, 7.668, 12.205], [1.29, 6.338, 22.765], [3.656, 7.894, 19.506], [4.774, 8.352, 17.829], [1.516, 4.821, 13.507], [6.701, 4.833, 11.947], [10.172, 6.036, 18.797], [1.481, 7.797, 15.614], [2.191, 6.27, 12.675], [9.985, 6.204, 16.961], [2.494, 4.396, 17.195], [5.248, 8.593, 15.806], [7.355, 9.354, 14.149], [1.62, 9.23, 19.213], [6.952, 7.108, 17.317], [9.954, 0.104, 15.049], [2.433, 8.699, 13.784], [7.856, 8.239, 18.281], [6.562, 8.448, 12.067], [0.852, 2.182, 16.259], [8.995, 4.853, 19.487], [5.009, 3.694, 14.567], [1.104, 3.232, 17.784], [0.621, 10.376, 17.642], [0.397, 5.473, 14.68], [7.898, 5.942, 15.626]]}, "notes_on_the_results": {"known_limit": "Where our DFT code holds a lanthanide's 4f shell in the core, it uses pslibrary's PAW files with an added f projector. That projector was set by agreement with VASP, so a repeat in VASP isn't wholly independent. "}, "run_times": ["melt and quench of 2 cells with the learned potential PET-MAD, 64 runs (166 atoms): 2,229 to 7,440 s each on 4 vCPUs (AMD EPYC, Intel Xeon).", "r²SCAN relaxation in our DFT code, 127 runs (166 atoms): 146 to 2,264 s each on 16 vCPUs (AMD EPYC, Intel Xeon).", "HSE06 single point in our DFT code, 4 runs (166 atoms): 524 to 1,050 s each on 16 vCPUs (AMD EPYC, Intel Xeon)."]}